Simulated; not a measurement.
{"property": "capture of carriers at a defect's level", "host": "rock-salt MgO", "formula": "MgO", "space_group": "Fm-3m", "defect": "Pt on a site of Mg", "symbol": "Pt_Mg", "level": "(+2/+1)", "series": ["Capture at the levels of Pt_Mg in rock-salt MgO", "Capture at the (+2/+1) level of Pt_Mg in rock-salt MgO, alone and with a neighbouring defect", "Capture at the (+2/+1) level of defects on a site of Mg in rock-salt MgO", "Capture at the (+2/+1) level of Pt on a cation's site, in several hosts"], "method": "Every value is calculated by DFT, and not measured, in our plane-wave PAW DFT code. Each is under its method's name: the screened hybrid HSE06; DD-r²SCAN, which is r²SCAN with a share of 1/ε∞ = 0.333 of unscreened exact exchange; the middle-range hybrid HISS; or plain r²SCAN, whose gap is too narrow. The cell has 160 sites, on r²SCAN's lattice, with one mean-value k-point and smooth cutoffs centred on 510 eV (HSE06 and HISS) and 570 eV (DD-r²SCAN and r²SCAN). Each charge's start came from a search of many sites, shapes and spins in r²SCAN and HSE06. HSE06 relaxed those starts. To find two states that a downhill path joins, one charge's structure is then given the other charge and relaxed. Each method relaxed both states at those spins, and followed each along the line through the minima, with closed shells kept unpolarised. Lower electronic states were searched for at both minima's structures, and not at the other points. The points take a looser SCF tolerance than the default, which moved a test's energy by under 0.2 meV. Where the carrier leaves its orbital on the defect, the difference of the two curves is extended as a straight line. Levels have Kumagai and Oba's correction (Phys. Rev. B 89, 195205), and count from that method's own band edges. The ions beyond the cell are added, as a second vibration that a point charge displaces, to the relaxation energies, Huang–Rhys factors, light, barriers and cross-sections. Cross-sections follow Alkauskas, Yan and Van de Walle (Phys. Rev. B 90, 075202), on each method's anharmonic curves. All take HSE06's electron–phonon coupling with the bands within 26 meV of the edge, uncorrected for the cell's charge, and a point charge's Sommerfeld factor at HSE06's harmonic mean mass. That analysis is by our own code. There is no spin–orbit coupling, dispersion term, vibrational entropy or narrowing of the gap by vibrations.", "lab_check": {"result": "This kind missed most of the marks that were set before it was compared with measurements. Only its levels passed. The figures are HSE06's, mostly for Si, Ge and GaN, and no gate oxide or silicon nitride was checked.", "levels": "Passed in HSE06 and DD-r²SCAN, and missed in the other two. 55 of 57 were found, and missed by 0.13 eV on average (10% of the gap), and by up to 0.67. DD-r²SCAN's missed by 0.13, HISS's by 0.18 and r²SCAN's by 0.28. Differences within a host missed by 0.14 eV, which is 90% of their mean size, though those over 0.2 eV had the right sign in 93% of pairs. The only three in oxides (Ga₂O₃ and ZnO) were all about 0.4 eV too shallow (34 to 71% of their depth). HSE06's gaps of GaN and AlN are 8% too narrow, and the other hybrids' 5 to 16% too wide. Oxides' gaps may be further off.", "relaxation_energies": "Missed. 20 were too large by 0.17 eV on average (53% of the measured mean), as an offset and not a factor, and the other hybrids' were larger still. In GaN about 0.07 eV of that comes from how the measured ones are defined. Changes within a host were good to 28%, and those over 0.1 eV had the right sign in 96% of pairs. Ten phonon energies were 37% too low, largely as they leave out the ions beyond the cell.", "light": "Missed. All 16 energies were too low, by 0.45 eV on average (17%; DD-r²SCAN's missed by 12% and HISS's by 11%) and by up to 1.3 in ZnO, though changes over 0.2 eV within a host all had the right sign. Ten widths in GaN were within 11% on average, but their order was unreliable.", "cross_sections": "Missed badly. 30 of 44 got a value. The 16 that release under three times their relaxation energy were off by a median factor of 10, and by up to 10⁵. The other 14 were off by a median factor of about 6,000, and by up to 10¹⁰ or more, nearly all too low, as were all 7 at attractive centres.", "barriers": "Missed. The cross-sections' own had a value for only 11, which missed by 0.02 eV on average, or as much as their size. Of the 16 classical barriers on the curves, 8 were under 0.1 eV, and the rest were 0.12 to 2.3 eV. So a high barrier or a small cross-section here doesn't show that the real capture is slow."}, "known_error": "A random sample, of 69 levels of 25 defects, was repeated in HSE06 in a cell about twice as large, at one k-point. In gaps over 2 eV the levels moved by 0.3% of the gap on average, the relaxation energies by 1.5% of their mean and the barriers by 5% of theirs. In narrower gaps those were 1.3%, 7% and 27%, the last mostly in a few cases. Cross-sections typically moved under twofold, but at worst by over 10⁵ (in Ge). By the later, fuller set of those repeats, about one in nine distances between the minima, and one in seven Huang–Rhys factors, moved by 10% or more. Searching 26 crossings in all coordinates changed their barriers by about 20% of their mean, and lowered 5 by over 0.1 eV. In a small cell, VASP's HSE06 repeated 172 sums of the two relaxation energies to 0.3% of their mean in the wider gaps, and to 0.5% in the narrower. In one more it ended in another electronic state, and was 55% higher. A barrier that rests on an extended curve is rough. Searching 47 defects again, with three times the random moves, found a state that was over 0.1 eV lower at 5 of their 154 stable charges (3%), all in oxides.", "definitions": "Q is the mass-weighted distance along the straight line from the higher charge's minimum (x = 0) to the lower's (x = 1). A charge's relaxation energy is its energy at the other's structure above its own minimum. Its phonon energy is from the cell's curvature along Q about that minimum, and its Huang–Rhys factor counts the phonons in its relaxation. A barrier on the curves is the least classical energy at which the two states meet, with the carrier at its band's edge. Tunnelling or a crossing off the line can make a real activation energy far lower, and a repulsive centre's field adds to it. Marcus's is (released − λ)²/4λ, for the mean relaxation energy λ, where the two are within twofold. A capture is inverted if it releases more than the final charge's relaxation energy. Light's energies are vertical ones, between the level and that band's edge. They're given where they lie in the gap and both charges keep the carrier on the defect, and don't show that it glows. A width is at half height, for a Gaussian. It takes one vibration along the line for all those in the cell, and so is narrower than they would give wherever soft and stiff ones both take part. A cross-section is for direct capture by many phonons alone, into one final structure, and is the coefficient over √(3kT/m), with the density-of-states mass. It leaves out capture through excited or hydrogen-like states, other vibrations, Auger capture and light, so a real one can be far larger. The carrier is taken to be in its band, though many oxides trap holes by themselves. A host's atom between the sites, with an empty site beside it, has sometimes just swung aside by about 1 Å, with its bonds whole. A small v is a vacancy.", "notes_with_values_in_HSE06_unless_they_name_another_method": ["Some of these results are doubtful; see the notes after them."], "band_gap_eV": {"HSE06": 6.54, "DD-r²SCAN": 8.62, "HISS": 7.81, "r²SCAN": 5.69}, "level_above_valence_band_eV": {"HSE06": 2.72, "DD-r²SCAN": 3.61, "HISS": 3.26, "r²SCAN": 1.97}, "distance_between_the_minima_u½Å": {"HSE06": 1.64, "DD-r²SCAN": 1.69, "HISS": 1.67, "r²SCAN": 1.6}, "longest_move_of_an_atom_Å": {"HSE06": 0.24, "DD-r²SCAN": 0.24, "HISS": 0.24, "r²SCAN": 0.23}, "part_of_each_relaxation_energy_from_ions_beyond_the_cell_eV": 0.42, "states": [{"charge": 2, "net_spin_μB": 0, "structure_in_HSE06": "One Pt lies on a 6-fold site of Mg, with 6 O at 2.02 Å.", "relaxation_energy_eV": {"HSE06": 1.72, "DD-r²SCAN": 1.85, "HISS": 1.86, "r²SCAN": 1.57}, "phonon_energy_meV": {"HSE06": 70, "DD-r²SCAN": 72, "HISS": 73, "r²SCAN": 68}, "Huang_Rhys_factor": {"HSE06": 23.0, "DD-r²SCAN": 25.0, "HISS": 25.0, "r²SCAN": 22.0}}, {"charge": 1, "net_spin_μB": 1, "structure_in_HSE06": "One Pt lies on a 6-fold site of Mg, with 6 O at 2.06 to 2.26 Å.", "relaxation_energy_eV": {"HSE06": 1.79, "DD-r²SCAN": 1.94, "HISS": 1.95, "r²SCAN": 1.68}, "phonon_energy_meV": {"HSE06": 64, "DD-r²SCAN": 66, "HISS": 66, "r²SCAN": 64}, "Huang_Rhys_factor": {"HSE06": 26.0, "DD-r²SCAN": 28.0, "HISS": 28.0, "r²SCAN": 25.0}}], "electron_capture": {"reaction": "Pt_Mg(+2) + e⁻ → Pt_Mg(+1)", "centre": "attractive", "energy_released_eV": {"HSE06": 3.82, "DD-r²SCAN": 5.02, "HISS": 4.55, "r²SCAN": 3.72}, "barrier_rests_on_an_extended_curve_in": "HSE06, DD-r²SCAN, HISS and r²SCAN", "Marcus's_barrier_eV": {"HSE06": 0.61, "DD-r²SCAN": 1.29, "HISS": 0.92, "r²SCAN": 0.68}, "emitted_light_eV": {"HSE06": 2.03, "DD-r²SCAN": 3.07, "HISS": 2.6, "r²SCAN": 2.05}, "absorbed_light_that_frees_the_carrier_eV": {"HSE06": 5.54, "DD-r²SCAN": 6.86, "HISS": 6.41, "r²SCAN": 5.3}, "doubts_on_the_cross_section": "An attractive centre often captures much faster through its hydrogen-like states.", "direct_multiphonon_cross_section_at_300_K_cm²": {"HSE06": 1.1e-17, "DD-r²SCAN": 2.1e-22, "HISS": 6.3e-20, "r²SCAN": 4.5e-18}, "its_range_among_the_hybrids_in_decades": 4.7, "in_HSE06": {"coupling_eV_per_u½Å": 0.13, "coupling_taken_at": "Pt_Mg(+1)", "Sommerfeld_factor_at_300_K": 20.0, "coefficient_at_300_K_cm³_per_s": 2.1e-10, "cross_section_cm²": {"150 K": 1.1e-17, "450 K": 2.3e-17}, "its_activation_energy_near_300_K_eV": 0.03}}, "hole_capture": {"reaction": "Pt_Mg(+1) + h⁺ → Pt_Mg(+2)", "centre": "repulsive", "energy_released_eV": {"HSE06": 2.72, "DD-r²SCAN": 3.61, "HISS": 3.26, "r²SCAN": 1.97}, "barrier_on_the_curves_eV": {"r²SCAN": 0.03}, "Marcus's_barrier_eV": {"HSE06": 0.13, "DD-r²SCAN": 0.39, "HISS": 0.24, "r²SCAN": 0.02}, "emitted_light_eV": {"HSE06": 1.0, "DD-r²SCAN": 1.76, "HISS": 1.4, "r²SCAN": 0.39}, "its_width_at_0_K_eV": {"HSE06": 0.77, "DD-r²SCAN": 0.8, "HISS": 0.81}, "absorbed_light_that_frees_the_carrier_eV": {"HSE06": 4.51, "DD-r²SCAN": 5.55, "HISS": 5.21, "r²SCAN": 3.65}, "doubts_on_the_cross_section": "The coupling along the line is very weak, as it is where symmetry forbids it, so other vibrations, or a band just past the edge, may carry the capture. In r²SCAN the curves cross close to the minimum at which the coupling was taken, where a coupling that is linear in the move vanishes, so the cross-section may be off tenfold or more, mostly by being too small.", "direct_multiphonon_cross_section_at_300_K_cm²": {"HSE06": "under 1e-24", "DD-r²SCAN": "under 1e-24", "HISS": "under 1e-24", "r²SCAN": "under 1e-24"}, "in_HSE06": {"coupling_eV_per_u½Å": 0.0, "coupling_taken_at": "Pt_Mg(+1)", "Sommerfeld_factor_at_300_K": 0.0013}}, "agreement_between_methods": {"the_level_lies": {"in the gap's lower half": "HSE06, DD-r²SCAN, HISS and r²SCAN"}, "the_lower_barrier_on_the_curves_is": {"the hole's": "HSE06, DD-r²SCAN, HISS and r²SCAN"}, "the_electron's_capture_is": {"inverted": "HSE06, DD-r²SCAN, HISS and r²SCAN"}, "the_hole's_capture_is": {"inverted": "HSE06, DD-r²SCAN, HISS and r²SCAN"}, "range_of_λ_among_the_hybrids_as_percent_of_its_mean": 8}, "atoms_in_HSE06": {"orbital_that_takes_the_carrier": "By Löwdin's projections at x = 0.5 and one k-point, which can make like atoms differ, it has 49% on Pt1 (mostly d), 16% on O1 (mostly p) and 16% on O4 (mostly p), and 0% on the half of the atoms that is furthest from the defect.", "bonds_and_near_distances_that_change_most_Å_from_+2_to_+1": ["O1–Pt1 2.024 → 2.260", "O4–Pt1 2.025 → 2.260", "O1–Mg2 2.248 → 2.016", "Mg1–O4 2.248 → 2.016", "O5–Mg4 2.250 → 2.182", "Mg3–O6 2.250 → 2.181"], "columns": "atom | place at x = 0, in Å from the defect's middle | move to x = 1, in Å | moments at x = 0 and 1, in μB | Bader charges likewise", "nearest_atoms": ["O1 | 2.02 0.00 0.00 | 0.23 0.00 0.00 | 0.00 0.15 | -1.44 -1.57", "O2 | 0.00 0.00 -2.02 | 0.00 0.00 -0.04 | 0.00 0.01 | -1.44 -1.49", "O3 | 0.00 0.00 2.02 | 0.00 0.00 0.04 | 0.00 0.01 | -1.44 -1.49", "O4 | -2.02 0.00 0.00 | -0.23 0.00 0.00 | 0.00 0.15 | -1.44 -1.57", "O5 | 0.00 -2.02 0.00 | 0.00 -0.04 0.00 | 0.00 0.01 | -1.44 -1.49", "O6 | 0.00 2.02 0.00 | 0.00 0.04 0.00 | 0.00 0.01 | -1.44 -1.49", "Mg1 | -4.27 0.00 0.00 | 0.00 0.00 0.00 | 0.00 0.01 | 1.74 1.74", "Mg2 | 4.27 0.00 0.00 | 0.00 0.00 0.00 | 0.00 0.01 | 1.74 1.74", "Mg3 | 0.00 4.27 0.00 | 0.00 -0.03 0.00 | 0.00 0.00 | 1.74 1.74", "Mg4 | 0.00 -4.28 0.00 | 0.00 0.03 0.00 | 0.00 0.00 | 1.74 1.74", "O7 | 4.20 0.00 2.08 | 0.03 0.00 0.03 | 0.00 0.00 | -1.73 -1.73"]}, "curves_in_HSE06": {"columns": "x | Q in u½Å | the cell's energy in eV above its own minimum, of Pt_Mg(+2) | of Pt_Mg(+1). Brackets mark a point that the curve leaves out, as one charge's electrons are changing their state there or before it, and a dash one that wasn't obtained.", "points": ["-1.10 | -1.80 | 2.641 | –", "-0.84 | -1.38 | 1.434 | –", "-0.58 | -0.95 | 0.630 | –", "-0.31 | -0.51 | 0.165 | (1.938)", "0.00 | 0.00 | 0.000 | (1.369)", "0.25 | 0.41 | 0.093 | 0.765", "0.50 | 0.82 | 0.354 | 0.336", "0.75 | 1.23 | 0.761 | 0.083", "1.00 | 1.64 | 1.298 | 0.000", "1.32 | 2.17 | 2.175 | 0.140", "1.67 | 2.73 | 3.328 | 0.608", "2.01 | 3.29 | 4.665 | 1.418", "2.34 | 3.84 | (6.188) | 2.630"]}, "host_crystal": {"primitive_cell_Å": ["2.1019 -2.1019 0.0000", "-2.1019 0.0000 -2.1019", "2.1019 2.1019 0.0000"], "supercell_matrix": [[1, 4, 5], [-1, -2, 3], [3, -2, -1]], "nearest_image_Å": 12.6, "means_over_directions_in_r²SCAN": {"optical_permittivity": 3.01, "static_permittivity": 9.8, "mean_longitudinal_optical_phonon_meV": 89}, "masses_of_one_band_and_valley_in_HSE06": {"electron": {"density_of_states": 0.36, "harmonic_mean": 0.36}, "hole": {"density_of_states": 2.3, "harmonic_mean": 0.86}}}, "notes_on_the_results": {"notes_with_values_in_HSE06_unless_they_name_another_method": ["In HSE06, DD-r²SCAN, HISS and r²SCAN the carrier changes its orbital on the defect between the minima. The curves keep to one orbital, so barriers beyond that change are less sure."]}, "run_times": ["HSE06 relaxation and search for lower electronic states in our DFT code, 3 runs (160 atoms): 18 to 22 s each on one H100.", "HSE06 in our DFT code: both charges' relaxations, the points of both curves, and the searches for lower electronic states (160 atoms): 218 s on one H100.", "HSE06 relaxation of the perfect supercell, and band edges in the primitive cell, in our DFT code (160 atoms): 14 s on one H200.", "HSE06 electron–phonon couplings with the band edges in our DFT code (160 atoms): 78 s on one H100.", "DD-r²SCAN in our DFT code: both charges' relaxations, the points of both curves, and the searches for lower electronic states (160 atoms): 260 s on one H100.", "DD-r²SCAN relaxation of the perfect supercell, and band edges in the primitive cell, in our DFT code (160 atoms): 14 s on one H100.", "HISS in our DFT code: both charges' relaxations, the points of both curves, and the searches for lower electronic states (160 atoms): 241 s on one H100.", "HISS relaxation of the perfect supercell, and band edges in the primitive cell, in our DFT code (160 atoms): 35 s on one H200.", "r²SCAN in our DFT code: both charges' relaxations, the points of both curves, and the searches for lower electronic states (160 atoms): 767 s on 32 vCPUs (AMD EPYC 9755).", "r²SCAN relaxation of the perfect supercell, and band edges in the primitive cell, in our DFT code (160 atoms): 18 s on 32 vCPUs (AMD EPYC 9755)."]}